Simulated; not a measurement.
{"material": "amorphous Zn₆₀Sn₄₀ oxide", "family": "amorphous oxide semiconductors", "design": {"base": "Sn", "second": "Zn", "second_percent": 60, "third": null, "third_percent": 0, "fourth": null, "fourth_percent": 0}, "nominal_atomic_percent": {"O": 58.33, "Sn": 16.67, "Zn": 25.0}, "method": "One cell of this glass, which learned potentials quenched from the melt and DFT then relaxed. One cell's values scatter about the glass's. Springs kept the hot anions from pairing. So fast a quench leaves more disorder than a real glass has, and the composition may really crystallise or unmix. VASP then calculated the cells in r²SCAN+rVV10 at one k-point, without spin. A cell counts as relaxed if no force is over 0.15 eV/Å. A learned potential proposes how the ions follow a strain or a field, and directions in which it slides are pinned. That can leave one cell's modulus a fifth too high. The moduli are Voigt's averages, an upper bound. Neighbours are counted within 1.32 times the cation's usual distance to its three nearest anions, and their means are over the cations. The mean bond length averages each kind of bond's median. The formation energy is from the elements' crystals and molecules, whose runs had their own cutoff and k-meshes, with no correction. The electrons' responses are plain r²SCAN's. ε∞ is from our DFT code, by perturbation theory on a 3×3×3 mesh, with the cells as VASP had relaxed them. The ions' part of κ is VASP's, with Born charges from a finite field at one k-point. The spectrum is VASP's, of independent electrons on a 3×3×3 mesh, with the empty bands raised by HSE06's shift. Tauc's line is fitted where α is 30,000 to 200,000 per cm, and no gap is given where it ends well below the cells' lowest transitions. The index is at 633 nm, from our DFT code's ε∞, with that spectrum's dispersion.", "check_against_measurements": {"summary": "Against measurements on dense films and bulk glasses of oxides and oxynitrides, this method's mean error, and its root-mean-square error in a change, were: density 1% low and 5% (45 cases); Young's modulus 18% low and 21% (29 cases); index 1% high and 3% (34 cases); dielectric constant κ 3% low and 37% (76 cases); Tauc gap 13% low and 23% (31 cases, and 1 with no value). Over amorphous materials of all sorts, they were 1% high and 2% for 50 bond lengths, and 1% high and 13% for 53 coordination numbers. No formation energy or thermal conductivity was compared. Those cases had ε∞ from VASP's finite field at one k-point, so the index and κ with our DFT code's ε∞ haven't been compared with measurements.", "properties": {"density": {"bar": "met", "least_change_taken_as_resolved": "12%"}, "Young's modulus": {"bar": "missed, with an error in a change of 21% (23% among films), against a bar of 11% and 64% for predicting no change", "least_change_taken_as_resolved": "26%"}, "refractive index": {"bar": "missed, with an error in a change of 4.1% among films, against a bar of 3.5% and 19% for predicting no change", "least_change_taken_as_resolved": "7%"}, "dielectric constant κ": {"bar": "missed, with an error in a change of 37% (45% among films), against a bar of 15% and 90% for predicting no change", "least_change_taken_as_resolved": "57%"}, "mean bond length": {"bar": "missed, with an error in a change of 2.7% among films, against a bar of 2% and 22% for predicting no change", "least_change_taken_as_resolved": "4%"}, "mean coordination number": {"bar": "missed, with an error in a change of 13% (15% among films), against a bar of 10% and 69% for predicting no change", "least_change_taken_as_resolved": "17%"}}}, "atoms_in_the_cell": {"O": 60, "Sn": 17, "Zn": 26}, "density_g_per_cm3": 6.225, "youngs_modulus_gpa": 112.567, "mean_coordination": 5.023, "mean_bond_length_angstrom": 2.042, "formation_energy_ev_per_atom": -1.662, "static_dielectric_constant": 14.2, "refractive_index": 2.171, "bulk_modulus_gpa": 119.396, "shear_modulus_gpa": 41.913, "electronic_dielectric_constant": 4.393, "hse06_gap_between_levels_at_gamma_ev": 2.037, "failures": [], "structure_from_the_learned_potential": {"cubic_cell_side_angstrom": 10.781, "positions_angstrom": {"O": [[3.877, 3.003, 2.067], [7.788, 8.498, 3.839], [9.991, 4.318, 1.864], [5.953, 0.5, 7.612], [3.33, 10.265, 6.237], [3.47, 4.985, 4.329], [3.222, 7.733, 5.046], [1.069, 1.009, 0.881], [3.874, 2.237, 5.135], [8.431, 9.013, 6.465], [3.943, 0.512, 1.265], [9.76, 6.784, 8.358], [7.299, 0.536, 2.077], [1.675, 2.775, 6.772], [9.314, 1.388, 10.737], [3.766, 2.631, 9.545], [9.821, 1.625, 2.845], [6.544, 3.361, 6.547], [7.001, 8.642, 1.323], [4.652, 8.5, 0.34], [6.333, 5.502, 4.904], [1.462, 9.448, 10.686], [1.487, 3.524, 0.888], [9.441, 3.785, 7.282], [3.818, 10.387, 9.05], [0.238, 0.595, 5.891], [5.633, 8.801, 5.84], [10.28, 9.436, 3.408], [7.761, 0.846, 4.909], [10.763, 6.707, 0.562], [0.611, 1.334, 8.842], [6.745, 3.047, 9.45], [8.675, 1.095, 7.854], [5.157, 10.435, 3.369], [7.932, 6.616, 10.375], [4.946, 7.418, 3.258], [6.349, 5.597, 1.47], [3.465, 8.006, 7.92], [9.815, 9.261, 0.809], [4.851, 5.839, 9.381], [9.49, 6.14, 5.387], [2.795, 5.651, 1.725], [8.699, 6.309, 2.535], [2.265, 0.608, 3.607], [9.505, 4.018, 10.219], [0.882, 3.951, 4.072], [7.203, 5.776, 7.548], [0.32, 8.593, 6.228], [9.562, 9.605, 9.006], [6.475, 8.644, 8.652], [2.233, 8.541, 2.291], [8.634, 3.786, 4.353], [1.782, 5.941, 6.73], [7.526, 3.23, 1.538], [6.364, 0.278, 10.356], [0.708, 6.696, 3.388], [1.525, 4.627, 9.128], [4.307, 4.657, 7.084], [2.366, 6.886, 9.904], [5.923, 2.795, 3.646]], "Sn": [[5.899, 4.46, 8.39], [8.352, 5.087, 0.827], [1.483, 5.444, 0.228], [3.08, 5.92, 8.246], [0.266, 8.157, 1.997], [8.075, 4.756, 6.046], [10.5, 2.526, 1.145], [4.152, 1.409, 3.311], [7.887, 2.095, 3.363], [2.933, 6.86, 3.288], [5.005, 3.912, 5.209], [4.904, 9.58, 7.538], [10.752, 10.747, 10.176], [5.627, 10.105, 1.259], [6.837, 7.15, 2.697], [3.107, 8.749, 9.918], [10.115, 5.162, 3.673]], "Zn": [[7.253, 1.52, 6.619], [9.51, 7.81, 10.054], [8.524, 9.762, 2.275], [7.168, 9.809, 5.14], [8.69, 2.658, 8.997], [10.544, 2.073, 7.065], [2.346, 3.984, 2.815], [9.53, 8.313, 4.918], [6.113, 7.374, 10.245], [2.204, 10.443, 1.816], [1.895, 4.321, 5.679], [7.391, 1.689, 0.365], [5.191, 7.019, 5.265], [7.621, 10.368, 8.82], [10.003, 10.084, 7.046], [2.157, 8.678, 6.386], [4.093, 9.446, 4.573], [5.054, 1.28, 9.21], [2.976, 2.147, 0.44], [7.944, 7.602, 7.727], [0.176, 0.472, 3.984], [2.27, 1.107, 5.898], [10.268, 4.955, 8.667], [2.088, 2.612, 8.64], [0.082, 6.8, 6.817], [5.584, 3.95, 1.969]]}}, "structure_relaxed_by_dft": {"cubic_cell_side_angstrom": 10.766, "positions_angstrom": {"O": [[3.88, 3.005, 2.063], [7.776, 8.487, 3.838], [10.0, 4.32, 1.859], [5.965, 0.485, 7.606], [3.33, 10.256, 6.232], [3.471, 4.983, 4.326], [3.196, 7.728, 5.04], [1.056, 0.985, 0.883], [3.881, 2.232, 5.139], [8.404, 9.002, 6.472], [3.936, 0.515, 1.254], [9.756, 6.762, 8.353], [7.278, 0.543, 2.074], [1.681, 2.781, 6.768], [9.298, 1.389, 10.703], [3.798, 2.661, 9.514], [9.808, 1.627, 2.829], [6.534, 3.348, 6.547], [6.992, 8.62, 1.319], [4.63, 8.494, 0.347], [6.332, 5.499, 4.896], [1.416, 9.397, 10.624], [1.498, 3.503, 0.874], [9.43, 3.777, 7.272], [3.811, 10.384, 9.042], [0.235, 0.607, 5.865], [5.613, 8.783, 5.831], [10.27, 9.425, 3.406], [7.747, 0.839, 4.89], [10.732, 6.688, 0.563], [0.642, 1.292, 8.812], [6.765, 3.043, 9.46], [8.692, 1.092, 7.823], [5.144, 10.419, 3.361], [7.921, 6.596, 10.348], [4.932, 7.413, 3.253], [6.336, 5.598, 1.454], [3.463, 7.991, 7.91], [9.784, 9.251, 0.811], [4.844, 5.82, 9.385], [9.472, 6.136, 5.384], [2.788, 5.635, 1.727], [8.688, 6.302, 2.534], [2.271, 0.626, 3.606], [9.517, 4.004, 10.211], [0.88, 3.944, 4.074], [7.193, 5.748, 7.56], [0.306, 8.608, 6.224], [9.528, 9.585, 8.991], [6.442, 8.616, 8.648], [2.219, 8.526, 2.256], [8.626, 3.778, 4.354], [1.777, 5.948, 6.729], [7.528, 3.236, 1.537], [6.36, 0.265, 10.34], [0.706, 6.687, 3.382], [1.536, 4.607, 9.117], [4.306, 4.659, 7.077], [2.372, 6.869, 9.903], [5.922, 2.799, 3.644]], "Sn": [[5.882, 4.434, 8.397], [8.352, 5.085, 0.821], [1.475, 5.432, 0.231], [3.076, 5.914, 8.239], [0.247, 8.142, 1.992], [8.061, 4.751, 6.042], [10.488, 2.524, 1.128], [4.158, 1.417, 3.311], [7.882, 2.098, 3.354], [2.924, 6.856, 3.279], [5.0, 3.911, 5.209], [4.894, 9.559, 7.531], [10.724, 10.724, 10.158], [5.621, 10.087, 1.255], [6.824, 7.139, 2.699], [3.091, 8.743, 9.905], [10.1, 5.155, 3.673]], "Zn": [[7.256, 1.514, 6.602], [9.492, 7.805, 10.04], [8.51, 9.763, 2.283], [7.145, 9.791, 5.138], [8.698, 2.649, 8.979], [10.535, 2.087, 7.035], [2.337, 3.97, 2.813], [9.508, 8.314, 4.921], [6.089, 7.345, 10.246], [2.201, 10.434, 1.825], [1.9, 4.328, 5.677], [7.374, 1.69, 0.358], [5.169, 7.006, 5.266], [7.605, 10.339, 8.795], [9.964, 10.11, 7.036], [2.141, 8.679, 6.391], [4.076, 9.435, 4.564], [5.052, 1.27, 9.202], [2.995, 2.152, 0.427], [7.924, 7.581, 7.733], [0.184, 0.478, 3.964], [2.267, 1.11, 5.897], [10.275, 4.94, 8.649], [2.093, 2.595, 8.633], [0.074, 6.811, 6.803], [5.58, 3.957, 1.97]]}}, "run_times": ["r²SCAN response to a field in our DFT code, 4 runs (101 to 103 atoms): 27 to 33 s each on one H100."]}